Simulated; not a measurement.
{"formula": "TiRhAl5", "space_group": "P4/mmm", "property": "relaxed structure and formation energy", "method": {"name": "r²SCAN", "program": "dft", "known_error": "On alloys and other crystals with few anions or none in our tests, it missed measured formation enthalpies by 0.05 eV per atom and volumes by 1.5% on average. Its competing phases and elements may have used any of our builds. Put on one zero, their energies agreed within 0.13 meV per atom in nine of ten, but about one magnetic run in fifty ended in another state."}, "notes": ["A learned potential took the relaxation's first steps, and DFT finished it. No distortion of lower symmetry was looked for, except any that an order of spins or orbitals brings, so the crystal may be unstable against one.", "The hull is built from a list of measured and predicted phases of these elements, in the same method. Most of those were relaxed by a learned potential and then loosely by DFT, which in a few left the potential's cell as it was.", "In our tests the cohesive energies of 22 transition metals missed by 0.4 eV per atom on average, and a compound carries its elements' errors in proportion.", "The states at the Fermi level are averaged over about 0.1 eV.", "A label such as Al1 counts that element's sites, in the structure's order.", "The formation energy is relative to ω-Ti (lower in r²SCAN than its usual form), fcc Rh and fcc Al.", "Our list of phases has no other structure of this formula, so none was compared."], "values": {"formation_energy_eV_per_atom": -0.606, "energy_above_hull_meV_per_atom": 23, "cohesive_energy_eV_per_atom": 4.62, "band_gap_eV": 0.0, "states_at_fermi_level_per_eV_per_atom": 0.36, "unenhanced_sommerfeld_coefficient_mJ_per_K2_per_mol_of_atoms": 0.84, "density_g_per_cm3": 4.24, "volume_Å3_per_atom": 15.98, "magnetic_order": "none", "dimensions_of_bonding": 3, "is_polar": false, "nearest_neighbours_Å": {"Rh–Al": 2.48, "Al–Al": 2.77, "Ti–Al": 2.81}, "neighbours": {"Ti": "12 Al (8 at 2.81 and 4 at 2.91 Å) and 2 Rh at 3.30 Å", "Rh": "8 Al at 2.48 Å and 2 Ti at 3.30 Å", "Al1": "8 Al at 2.81 Å and 4 Ti at 2.91 Å [cuboctahedron]", "Al2": "2 Rh at 2.48 Å (112° apart), 7 Al (1 at 2.77, 2 at 2.81 and 4 at 2.91 Å) and 2 Ti at 2.81 Å"}, "lowest_mixture_of_other_formulas": [{"formula": "TiAl3", "space_group": "I4/mmm", "share_of_atoms": 0.571, "formation_energy_eV_per_atom": -0.44}, {"formula": "Rh2Al5", "space_group": "P6_3/mmc", "share_of_atoms": 0.333, "formation_energy_eV_per_atom": -0.797, "structure_is_from": "the Materials Project"}, {"formula": "RhAl", "space_group": "Pm-3m", "share_of_atoms": 0.095, "formation_energy_eV_per_atom": -1.167, "structure_is_from": "the Materials Project"}], "energy_above_that_mixture_meV_per_atom": 23}, "structure": {"cell": {"a": 4.119, "c": 6.594}, "sites": [["Ti", "1a", 0, 0, 0], ["Rh", "1b", 0, 0, 0.5], ["Al", "1c", 0.5, 0.5, 0], ["Al", "4i", 0, 0.5, 0.29]], "relaxed_in": "r²SCAN", "before_relaxation": {"source": "a calculated one from the Alexandria database", "space_group": "P4/mmm", "cell": {"a": 4.145, "c": 6.612}, "sites": [["Ti", "1a", 0, 0, 0], ["Rh", "1b", 0, 0, 0.5], ["Al", "1c", 0.5, 0.5, 0], ["Al", "4i", 0, 0.5, 0.2881]]}}, "notes_on_the_results": {"notes": ["The relaxed crystal is itself among the listed phases, one from Alexandria.", "No lower state came from starting with parallel or opposed spins."]}, "run_times": {"relaxation_and_ground_state": ["The learned potential PET-MAD, first guess at the structure, which DFT may not use (7 atoms): 15 s on 4 vCPUs (AMD EPYC).", "r²SCAN single point, 10 runs: from 5 s (7 atoms, 294 k-points, spin-polarised, light settings) to 14 s (14 atoms, 144 k-points, spin-polarised, light settings) on 4 vCPUs, summing to 81 s.", "r²SCAN relaxation (7 atoms, 384 k-points, 4 steps): 8 s on 4 vCPUs (Intel Xeon 6975P-C).", "r²SCAN single point with band energies (7 atoms, 384 k-points, bands at 186 k-points): 27 s on 4 vCPUs (AMD EPYC 7R43).", "Together these used 8.7 vCPU-minutes."]}}